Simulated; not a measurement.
{"formula": "TiBe12", "space_group": "I4/mmm", "property": "relaxed structure and ground state", "method": {"name": "revPBE+D3", "program": "dft", "in_general": "The crystal is relaxed with density functional theory in a plane-wave PAW code, using revPBE+D3, with spin. That is revPBE, a GGA functional, with the D3(BJ) correction for dispersion forces. DFT starts from a learned potential's guess (PET-MAD or PET-OMat) where that lies near the starting structure, and from the starting structure too where the guess goes far. A few collinear magnetic orders are tried wherever a moment survives, and the relaxation keeps the starting symmetry unless such an order lowers it. All this is at 0 K, for perfectly ordered crystals, without zero-point energy, spin–orbit coupling or a Hubbard U."}, "structure": {"cell": {"a": 7.088, "c": 4.011}, "sites": [["Ti", "2a", 0, 0, 0], ["Be", "8f", 0.25, 0.25, 0.25], ["Be", "8i", 0.3525, 0, 0], ["Be", "8j", 0.282, 0.5, 0]], "relaxed_in": "revPBE+D3", "starting_structure": "a calculated one from the Materials Project", "before_relaxation": {"space_group": "I4/mmm", "cell": {"a": 7.325, "c": 4.164}, "sites": [["Ti", "2a", 0, 0, 0], ["Be", "8f", 0.25, 0.25, 0.25], ["Be", "8i", 0.3508, 0, 0], ["Be", "8j", 0.2829, 0.5, 0]]}}, "values": {"volume_Å3_per_atom": 7.75, "density_g_per_cm3": 2.57, "formation_energy_eV_per_atom": -0.149, "band_gap_eV": 0.0, "magnetic_order": "none"}, "notes_on_the_results": {"notes": ["Relaxed TiBe₁₂: space group I4/mmm, 13 atoms in the primitive cell, 7.75 Å³ per atom, 2.57 g/cm³", "Neighbours: Ti has 20 Be (4 at 2.50, 8 at 2.53 and 8 at 2.70 Å). Be1 has 10 Be (2 at 2.01, 4 at 2.05 and 4 at 2.16 Å) and 2 Ti at 2.70 Å [icosahedron]. Be2 has 13 Be at 2.09 to 2.49 Å and 1 Ti at 2.50 Å. Be3 has 10 Be at 2.05 to 2.26 Å and 2 Ti at 2.53 Å [distorted icosahedron].", "Formation energy: −0.149 eV per atom, from ω-Ti (space group P6/mmm; revPBE+D3 puts this form 19 meV per atom lower than hcp Ti) and hcp Be (space group P6_3/mmc).", "Magnetism: no moments. No lower state came from starting with parallel or opposed spins.", "Band gap (revPBE+D3): none, so it is a metal. The density of states at the Fermi level, averaged over about 0.1 eV, is 0.22 per eV per atom."]}, "run_times": {"this_calculation": ["revPBE+D3 single point, 7 runs: from 3 s (13 atoms, 360 k-points, light settings) to 24 s (13 atoms, 320 k-points, spin-polarised, light settings) on 4 vCPUs, summing to 83 s.", "revPBE+D3 single point, 2 runs (26 atoms, spin-polarised, light settings): 8 s (180 k-points) and 10 s (160 k-points) on 16 vCPUs.", "revPBE+D3 relaxation (13 atoms, 360 k-points, 7 steps): 6 s on 4 vCPUs (AMD EPYC).", "revPBE+D3 relaxation (13 atoms, 864 k-points, 7 steps): 6 s on 16 vCPUs (AMD EPYC).", "revPBE+D3 single point with band energies (13 atoms, 500 k-points, bands at 195 k-points): 26 s on 4 vCPUs (Intel Xeon).", "s-dftd3, D3 dispersion energies at several volumes (13 atoms): 1 s on 4 vCPUs (AMD EPYC).", "Together these used 14 vCPU-minutes."]}}